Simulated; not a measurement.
{"property": "core-level binding energies and their shifts (XPS)", "surface": "TiN(111), with a full layer of O in the places of the next N, and H on one O in three", "species": "HfCp(NMe2)3 ((cyclopentadienyl)tris(dimethylamido)hafnium), after a reaction on the surface. It has become C11H24HfN3 (with H from the slab, with no bond to the surface). Within the slab 1 O–H bond opened.", "structure_from": "r²SCAN+rVV10 in our DFT code relaxed it, after a search with a learned potential. That search was for the whole adsorbate and met this product on the way, so other products may lie lower, and the barrier to it wasn't calculated. In that functional it lies at -1.85 eV from the clean slab and the free adsorbate.", "series": ["Core levels of the products of the adsorption of compounds of Hf on TiN(111), with a full layer of O in the places of the next N, and H on one O in three, changing the ligands", "Core levels of the products of the adsorption of HfCp(NMe2)3 on the metals, nitrides and oxides that meet in selective deposition, changing the surface", "Core levels of the products of the adsorption of HfCp(NMe2)3 on TiN(111), changing how the surface is ended"], "slab": "The slab was cut from the bulk crystal, with 7 atomic layers, of which 4 are Ti. The lowest 3 are held at the bulk's places. A held layer of O covers its back. Its pattern was then repeated in a wider cell. Here its cell has 84 Ti, 66 N, 42 O, 30 H, Hf and 11 C in all, on 1.62 nm², which makes 0.62 of the added species per nm². The full, ordered layer is an idealised ending.", "definition": "A binding energy is the energy that takes one electron out of that atom's core shell, with the other electrons relaxed and the nuclei held, as in the main line of an X-ray photoelectron spectrum (XPS). It counts from the Fermi level. For a shift from a gas, the clean face's work function is added. A shift is this line less the other, so that a positive one is a higher binding energy. Its initial-state part is the change in the depth of the shell's Kohn–Sham level without a hole, and its final-state part is the rest, which is negative where the hole is better screened. Satellites, multiplets and vibrations are left out.", "method": "Plane-wave PAW DFT in VASP 6.6.1, in r²SCAN, RPBE and PBEsol, all on that one structure, with a cutoff of 450 eV, real-space projectors, Gaussian smearing of 0.15 eV, a shifted 3×3 mesh, and the Coulomb kernel cut off across the vacuum. The PAW files are Ti_sv, N_GW, O, H, Hf_sv_GW and C. Each energy is the difference of two self-consistent total energies, with and without the hole (ΔSCF). The hole is spherical and has no spin, and the rest of the core is frozen. The runs have no spin. The electron goes to the Fermi level. Our own classical correction, for a charge and its mirror image with the calculated dipole, takes out the repulsion of the hole's periodic images. Charges are Bader's, from critic2, and count the hole's own. They're only a rough guide to a shift, since a hole makes its atom's basin swell, and the border between two atoms of one element moves easily. So a species' gain of Bader electrons overstates what the hole draws from the slab, most of all where its atom is bonded to the surface. A bond here is a distance within about 0.4 Å of the sum of two covalent radii.", "scale": "The calculation gives only differences, so each functional is made to match one measured line of each element, which no shift depends on: Hf 4f7/2 at 14.2 eV from the Fermi level in hafnium (as given by the X-Ray Data Booklet); N 1s at 405.52 eV in NH3 gas (as given by Jana and Herbert, 2023); C 1s at 290.84 eV in CH4 gas (as given by Wang and Chong, 2025); O 1s at 539.9 eV in H2O gas (as given by Ozaki et al., 2016); Ti 2p3/2 at 453.8 eV from the Fermi level in titanium (as given by the X-Ray Data Booklet).", "known_errors": "Our lab check was on faces of metals, clean and with atoms or small molecules. r²SCAN missed 19 measured shifts of the substrate's own top atoms by 0.07 eV on average, or 20% of their mean size (RPBE by 0.06 eV and PBEsol by 0.06 eV), and by 0.1 at most, and had the right sign in 15 of the 15 of 0.2 eV or more. It missed 34 binding energies by 0.20 eV on average, or 0.05% (RPBE by 0.26 eV and PBEsol by 0.27 eV), and by 0.7 at most. In a change of those from one species or surface to another it missed by 0.29 eV, or 23% of the changes' mean size. That met our own marks. It had no case like this one, with such a species on this sort of substrate, so these values' errors may be larger. A transition metal's own line in a compound is less sure: r²SCAN missed 6 measured shifts of Ti, Cr, Fe and Co between gases by 0.45 eV on average, or 18% (HSE06 by 0.30 eV). The scale of Hf and Ti is set in a metallic crystal, and carries over to other materials less well. On such scales r²SCAN's binding energies of gases were off from measurements by -0.1 to +0.1 eV for Sn, -1.2 to -0.3 eV for Ti, -1.1 to -0.3 eV for Cr, +0.3 to +0.4 eV for Fe and +0.2 to +0.9 eV for Co (at most 0.3%), and no other element was tested. A distance between such a line and another element's has that error too, and shifts between like compounds should be surer. On the molecules by which we chose the PAW files, r²SCAN's shifts differed on average from those of all-electron PySCF, whose whole core relaxes, by 0.04 eV for Hf (2%; 3 molecules; 0.25 eV in the final-state part alone), 0.04 eV for N (1%; 8 molecules; 0.02 eV in the final-state part alone), 0.05 eV for C (1%; 10 molecules; 0.03 eV in the final-state part alone), 0.03 eV for O (2%; 8 molecules; 0.05 eV in the final-state part alone) and 0.09 eV for Ti (3%; 3 molecules; 0.10 eV in the final-state part alone). In tests on Al, Cu or Ru, a line moved by 0.02 eV on average and 0.07 at most with the holes twice as far apart, at the same coverage (6 holes, in PBEsol); by 0.01 eV on average and 0.02 at most with a finer k-mesh (6 holes, in PBEsol); by 0.04 eV on average and 0.14 at most with a cutoff of 600 eV and exact projectors (6 holes, in r²SCAN). At the top of a tall species the holes' distance moved one by 0.11 eV. No thicker slab of a metal was tested. No shift of a surface species from a free molecule was checked against measurements, and such a one also has the error of the face's vacuum level. The lines are for this coverage, and include the field of the species in the other cells. In three PBEsol tests outside metals, a quarter of the coverage moved a line by 0.14 to 0.37 eV, or 14 to 27% of the species' change to the vacuum level. A line also depends on its structure: bonds 0.02 Å shorter moved one molecule's Hf 4f by 0.22 eV.", "substrate": {"about": "Its own lines are of a hole in a supercell of 128 atoms of the bulk crystal, at the slab's calculated lattice. The scales' crystals have lattices of their own, so even a pure metal's line can differ a little from the one that sets its scale.", "binding_energy_eV": {"Ti 2p3/2": {"r²SCAN": 454.73, "RPBE": 454.75, "PBEsol": 454.76}, "N 1s": {"r²SCAN": 397.22, "RPBE": 397.22, "PBEsol": 397.43}}, "clean_face's_work_function_eV": {"r²SCAN": 3.48, "RPBE": 3.35, "PBEsol": 3.56}, "work_function_with_the_species_in_r²SCAN_eV": 2.11}, "lines": [{"line": "Hf 4f7/2", "atom": "Hf1", "which_is": "Hf in C11H24HfN3 (which has no bond to the surface), bonded to 3 N and 5 C", "atoms_like_it_with_itself": 1, "bond_lengths_ang": {"N": [2.02, 2.03, 2.28], "C": [2.47, 2.48, 2.48, 2.49, 2.5]}, "height_over_the_clean_face's_outermost_heavy_atom_ang": 3.6, "doubt": "The hole draws much of an electron from the slab, although its species has no bond to the surface. That state may be weak in a spectrum, whose main line would then lie higher.", "binding_energy_eV": {"r²SCAN": 16.65, "RPBE": 16.47, "PBEsol": 16.33}, "shifts": [{"from": "free HfCp(NMe2)3's Hf bonded to 3 N and 5 C", "eV": {"r²SCAN": -0.31, "RPBE": -0.42, "PBEsol": -0.28}, "initial-state_part_in_r²SCAN_eV": 2.08, "final-state_part_in_r²SCAN_eV": -2.39}], "in_r²SCAN": {"bader_charge_without_and_with_the_hole_e": [2.27, 2.04], "species'_gain_of_bader_electrons_with_the_hole": 1.0, "correction_for_the_hole's_images_already_included_eV": 0.0}}, {"line": "N 1s", "atom": "N2", "which_is": "N in C11H24HfN3 (which has no bond to the surface), bonded to H, 2 C and Hf", "atoms_like_it_with_itself": 1, "bond_lengths_ang": {"H": [1.03], "C": [1.49, 1.49], "Hf": [2.28]}, "hydrogen_bonds": ["donated to O, 2.16 Å from the H", "donated to O, 2.21 Å from the H"], "height_over_the_clean_face's_outermost_heavy_atom_ang": 2.4, "doubt": "With a hole in every cell the work function is under 2 eV, so the species probably draws too many electrons. In one such test, putting the holes twice as far apart cut those by 30%, and the line by 0.11 eV. The hole draws much of an electron from the slab, although its species has no bond to the surface. That state may be weak in a spectrum, whose main line would then lie higher.", "binding_energy_eV": {"r²SCAN": 401.54, "RPBE": 401.49, "PBEsol": 401.45}, "shifts": [{"from": "the substrate's own line", "eV": {"r²SCAN": 4.32, "RPBE": 4.28, "PBEsol": 4.02}, "initial-state_part_in_r²SCAN_eV": 2.26, "final-state_part_in_r²SCAN_eV": 2.06}, {"from": "free HfCp(NMe2)3's N bonded to 2 C and Hf (the mean of 3 such atoms, at 402.88 eV in r²SCAN, which lie from 402.71 to 402.98)", "eV": {"r²SCAN": 2.14, "RPBE": 2.02, "PBEsol": 1.93}, "initial-state_part_in_r²SCAN_eV": 3.13, "final-state_part_in_r²SCAN_eV": -0.99}], "in_r²SCAN": {"bader_charge_without_and_with_the_hole_e": [-1.26, -1.26], "species'_gain_of_bader_electrons_with_the_hole": 0.53, "correction_for_the_hole's_images_already_included_eV": -0.02}}, {"line": "C 1s", "atom": "C3", "which_is": "C in C11H24HfN3 (which has no bond to the surface), bonded to 3 H and N", "atoms_like_it_with_itself": 6, "bond_lengths_ang": {"H": [1.09, 1.09, 1.09], "N": [1.49]}, "height_over_the_clean_face's_outermost_heavy_atom_ang": 2.8, "doubt": "With a hole in every cell the work function is under 2 eV, so the species probably draws too many electrons. In one such test, putting the holes twice as far apart cut those by 30%, and the line by 0.11 eV. The hole draws much of an electron from the slab, although its species has no bond to the surface. That state may be weak in a spectrum, whose main line would then lie higher.", "binding_energy_eV": {"r²SCAN": 287.33, "RPBE": 287.22, "PBEsol": 287.12}, "shifts": [{"from": "free HfCp(NMe2)3's C bonded to 3 H and N", "eV": {"r²SCAN": 0.06, "RPBE": -0.1, "PBEsol": -0.05}, "initial-state_part_in_r²SCAN_eV": 1.41, "final-state_part_in_r²SCAN_eV": -1.35}], "in_r²SCAN": {"bader_charge_without_and_with_the_hole_e": [0.26, -0.81], "species'_gain_of_bader_electrons_with_the_hole": 0.57, "range_of_the_like_atoms'_initial-state_shifts_from_this_one_eV": [-0.33, 0.31], "correction_for_the_hole's_images_already_included_eV": -0.02}}, {"line": "N 1s", "atom": "N4", "which_is": "N in C11H24HfN3 (which has no bond to the surface), bonded to 2 C and Hf", "atoms_like_it_with_itself": 2, "bond_lengths_ang": {"C": [1.45, 1.45], "Hf": [2.03]}, "height_over_the_clean_face's_outermost_heavy_atom_ang": 5.3, "doubt": "With a hole in every cell the work function is under 2 eV, so the species probably draws too many electrons. In one such test, putting the holes twice as far apart cut those by 30%, and the line by 0.11 eV. The hole draws much of an electron from the slab, although its species has no bond to the surface. That state may be weak in a spectrum, whose main line would then lie higher.", "binding_energy_eV": {"r²SCAN": 399.72, "RPBE": 399.69, "PBEsol": 399.78}, "shifts": [{"from": "the substrate's own line", "eV": {"r²SCAN": 2.5, "RPBE": 2.47, "PBEsol": 2.34}, "initial-state_part_in_r²SCAN_eV": 0.94, "final-state_part_in_r²SCAN_eV": 1.56}, {"from": "free HfCp(NMe2)3's N bonded to 2 C and Hf (the mean of 3 such atoms, at 402.88 eV in r²SCAN, which lie from 402.71 to 402.98)", "eV": {"r²SCAN": 0.33, "RPBE": 0.21, "PBEsol": 0.26}, "initial-state_part_in_r²SCAN_eV": 1.81, "final-state_part_in_r²SCAN_eV": -1.48}], "in_r²SCAN": {"bader_charge_without_and_with_the_hole_e": [-1.28, -1.2], "species'_gain_of_bader_electrons_with_the_hole": 0.81, "range_of_the_like_atoms'_initial-state_shifts_from_this_one_eV": [0.0, 0.12], "correction_for_the_hole's_images_already_included_eV": -0.09}}, {"line": "C 1s", "atom": "C5", "which_is": "C in C11H24HfN3 (which has no bond to the surface), bonded to H, 2 C and Hf", "atoms_like_it_with_itself": 5, "bond_lengths_ang": {"H": [1.08], "C": [1.42, 1.42], "Hf": [2.48]}, "height_over_the_clean_face's_outermost_heavy_atom_ang": 4.0, "doubt": "With a hole in every cell the work function is under 2 eV, so the species probably draws too many electrons. In one such test, putting the holes twice as far apart cut those by 30%, and the line by 0.11 eV. The hole draws much of an electron from the slab, although its species has no bond to the surface. That state may be weak in a spectrum, whose main line would then lie higher.", "binding_energy_eV": {"r²SCAN": 285.88, "RPBE": 285.78, "PBEsol": 285.86}, "shifts": [{"from": "free HfCp(NMe2)3's C bonded to H, 2 C and Hf", "eV": {"r²SCAN": -0.57, "RPBE": -0.7, "PBEsol": -0.57}, "initial-state_part_in_r²SCAN_eV": 1.33, "final-state_part_in_r²SCAN_eV": -1.9}], "in_r²SCAN": {"bader_charge_without_and_with_the_hole_e": [-0.21, -1.3], "species'_gain_of_bader_electrons_with_the_hole": 0.85, "range_of_the_like_atoms'_initial-state_shifts_from_this_one_eV": [-0.3, 0.12], "correction_for_the_hole's_images_already_included_eV": -0.01}}, {"line": "O 1s", "atom": "O6", "which_is": "surface O bonded to 3 Ti", "atoms_like_it_with_itself": 1, "bond_lengths_ang": {"Ti": [1.98, 1.99, 2.0]}, "hydrogen_bonds": ["accepted from N, 2.16 Å from the H"], "height_over_the_clean_face's_outermost_heavy_atom_ang": -0.1, "doubt": "With a hole in every cell the work function is under 2 eV, so the species probably draws too many electrons. In one such test, putting the holes twice as far apart cut those by 30%, and the line by 0.11 eV.", "binding_energy_eV": {"r²SCAN": 530.16, "RPBE": 530.03, "PBEsol": 530.24}, "in_r²SCAN": {"bader_charge_without_and_with_the_hole_e": [-1.24, -0.81], "correction_for_the_hole's_images_already_included_eV": 0.0}}], "agreement_of_the_functionals": {"shifts_whose_sign_they_agree_on": 6, "shifts_whose_sign_they_disagree_on": 0, "other_shifts_within_0.1_eV_of_zero_in_one_or_more": 1, "their_mean_span": "0.17 eV, or 12% of the shifts' mean size"}, "clean_face's_top_atoms'_binding_energies_in_r²SCAN_eV": ["O bonded to H and 3 Ti, 0.0 Å deep: 532.67", "N bonded to 6 Ti, 2.3 Å deep: 397.35", "O bonded to 3 Ti, 0.1 Å deep: 530.14"], "structure": {"about": "In Å, with z along the outward normal. The atoms with lines are numbered, and the rest of the species and the slab's nearest atoms follow.", "cell_ang": [[13.688, 0.0, 0.0], [-6.844, 11.855, 0.0], [0.0, 0.0, 27.0]], "atoms": ["Hf1 0.00 0.00 0.00", "N2 0.67 -1.88 -1.11", "C3 2.05 -2.35 -0.79", "N4 -0.45 -0.87 1.79", "C5 0.68 2.34 0.44", "O6 1.99 -2.43 -3.67", "H 0.68 -1.68 -2.12", "C 1.45 1.52 1.31", "C 2.31 0.74 0.50", "C 2.08 1.07 -0.86", "C 1.08 2.07 -0.89", "H -0.08 3.04 0.75", "H 1.38 1.49 2.38", "H 3.03 0.01 0.86", "H 2.56 0.63 -1.72", "H 0.65 2.51 -1.79", "C 0.58 -1.43 2.63", "C -1.70 -0.79 2.52", "H 0.70 -0.87 3.57", "H 0.35 -2.48 2.89", "H 1.55 -1.44 2.12", "H -2.47 -0.28 1.94", "H -2.07 -1.79 2.78", "H -1.57 -0.24 3.46", "C -0.27 -3.01 -0.93", "H -1.25 -2.72 -1.32", "H 0.06 -3.87 -1.51", "H -0.34 -3.25 0.13", "H 2.24 -3.28 -1.32", "H 2.78 -1.62 -1.13", "H 2.13 -2.51 0.29", "C -2.41 2.07 -0.78", "N -1.76 0.76 -0.64", "C -2.75 -0.32 -0.62", "H -2.90 2.36 0.15", "H -1.68 2.83 -1.06", "H -3.17 2.04 -1.57", "H -2.30 -1.26 -0.29", "H -3.19 -0.50 -1.61", "H -3.56 -0.10 0.09", "Ti 3.30 -3.56 -4.62", "H -1.71 0.86 -2.61", "Ti 2.33 -0.73 -4.66", "Ti 0.36 -3.01 -4.68", "O 0.05 3.20 -3.65", "O -0.91 -1.86 -3.65", "H 3.01 2.70 -2.59", "O -3.85 -1.31 -3.65", "O 0.05 -4.69 -3.66", "O 1.02 0.37 -3.64", "O 3.95 -0.18 -3.65", "H -2.93 -4.20 -2.59", "O -1.88 0.94 -3.57", "O -4.83 1.51 -3.65", "O -2.88 3.78 -3.66", "O 2.99 2.65 -3.56", "N 1.69 -4.13 -5.88", "N 0.71 -1.31 -5.89", "N 3.63 -1.88 -5.88", "O 2.99 -5.25 -3.65", "O 4.93 -3.01 -3.66", "Ti 1.28 2.04 -4.71", "O -2.88 -4.14 -3.55", "Ti -0.54 -0.23 -4.73"]}, "run_times": ["the ground state of a slab in VASP, in PBEsol and then RPBE and then r²SCAN (234 atoms): 12,125 s on 32 vCPUs (Intel Xeon).", "a core hole of a slab in VASP, in PBEsol and then RPBE and then r²SCAN, 6 runs (234 atoms): 11,791 to 21,486 s each on 32 vCPUs (AMD EPYC, Intel Xeon)."]}